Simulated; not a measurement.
{"formula": "La5Co2In", "space_group": "Immm", "property": "orbital make-up of the electronic states", "method": {"name": "r²SCAN, with Löwdin's projections of the states", "program": "our DFT code", "known_error": "In our tests on 61 crystals, our DFT code and VASP agreed within 0.05 eV on a centre and 1 point on a share nine times in ten, but another choice of orbitals often changes a share by 10 to 60% of itself, and typically moves a centre by 0.1 eV, or by 0.3 for an early metal's d and 0.7 for a metal's p."}, "notes": ["Our DFT code projects the states on free atoms' orbitals, made orthogonal by Löwdin's method, and our own script averages over energy, so counts and shares are approximate.", "A shell's centre is the mean energy of the middle 80% of its filled states, over all its element's atoms, and its marks are the means around their 10% and 90% points. Its count includes its share of the bonds, so a formally empty shell has one too.", "Energies are from the Fermi level, and states are counted down to −12 eV, or −17 for La 5d, In 5s and In 5p. A shell may have gaps between its marks, so its centre is a mean and needn't be a level. Weight in a distant band can pull a mark far out, and the centre too.", "Densities of states are of both spins, and are converged to about 5%, except beside narrow peaks and in dips. Those at the Fermi level are averaged over about 0.1 eV, so beside a steep edge they take in its tail.", "The rest of the states lies in shells that aren't named, such as most elements' outer s, or in no orbital, as between the atoms. Most metals' empty p shells aren't projected on, so their neighbours' counts and shares take in part of that weight.", "The d shell of La is wide enough to take in part of the neighbours' states, so its weight in the filled states and at the Fermi level can be too high.", "The f shell of La is empty in the free atom, so its count is mixed in from other states, and its weight in the filled states and at the Fermi level depends much on the projection.", "These states are calculated without spin–orbit coupling, which would split In 5p.", "The remaining notes are on the crystal's structure and ground state.", "r²SCAN puts the magnetic metals Cr, Fe and Co too low in energy beside many of their compounds, so one that has been made can seem unstable, most of all where that element is among its competing phases."], "structure": {"cell": {"a": 4.019, "b": 7.294, "c": 15.45}, "sites": [["La", "2a", 0, 0, 0], ["La", "8l", 0, 0.239, 0.3477], ["Co", "4i", 0, 0, 0.1801], ["In", "2d", 0.5, 0, 0.5]], "relaxed_in": "r²SCAN", "starting_structure": "a calculated one from the Alexandria database"}, "values": {"filled_shells": {"La 5d": {"electrons_per_atom": 2.3, "centre_eV": -1.56, "lower_mark_eV": -3.2, "upper_mark_eV": -0.3}, "La 4f": {"electrons_per_atom": 0.2, "centre_eV": -1.18, "lower_mark_eV": -2.2, "upper_mark_eV": -0.2}, "Co 3d": {"electrons_per_atom": 8.0, "centre_eV": -1.55, "lower_mark_eV": -2.1, "upper_mark_eV": -1.0}, "In 5s": {"electrons_per_atom": 1.3, "centre_eV": -5.23, "lower_mark_eV": -5.8, "upper_mark_eV": -3.5}, "In 5p": {"electrons_per_atom": 2.0, "centre_eV": -1.18, "lower_mark_eV": -2.6, "upper_mark_eV": -0.3}}, "states_at_the_fermi_level_per_eV_per_atom": 1.02, "mean_states_per_eV_per_atom_in_ranges_from_the_fermi_level": {"−1.5 to 0 eV": 1.25, "−0.3 to 0 eV": 0.87, "0 to 0.3 eV": 0.99, "0 to 1.5 eV": 1.22}, "shares_at_the_fermi_level_percent": {"La 5d": 57, "In 5p": 12, "Co 3d": 10, "La 4f": 7, "the rest": 13}, "states_at_the_fermi_level_per_eV_per_atom_of_its_element": {"La 5d": 0.93, "La 4f": 0.11, "Co 3d": 0.42, "In 5s": 0.027, "In 5p": 1.01}}, "ground_state": {"method": "r²SCAN", "program": "our DFT code", "energy_above_hull_meV_per_atom": 136, "magnetic_order": "none"}, "notes_on_the_results": {"notes": ["Within 1.5 eV of the Fermi level the density of states, per eV and atom and averaged over about 0.1 eV, is highest (2.92) at the lower end of that range. Within 1.5 eV of the Fermi level it is lowest (0.73) at −0.70 eV."]}, "run_times": {"this_property": ["Our DFT code, r²SCAN single point with density of states (8 atoms, 9×9×9 k-mesh, 17×17×17 k-mesh for the density of states): 78 s on 16 vCPUs (AMD EPYC)."]}}